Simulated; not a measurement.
{"material": "amorphous Nb₃₉Si₃₇Ge₂₄ oxide", "family": "optical oxide films and glasses", "design": {"base": "Si", "second": "Nb", "second_percent": 39, "third": "Ge", "third_percent": 24, "fourth": null, "fourth_percent": 0}, "nominal_atomic_percent": {"Ge": 7.51, "Nb": 12.21, "O": 68.7, "Si": 11.58}, "method": "One cell of this glass, which learned potentials quenched from the melt and DFT then relaxed. One cell's values scatter about the glass's. Springs kept the hot anions from pairing. So fast a quench leaves more disorder than a real glass has, and the composition may really crystallise or unmix. VASP then calculated the cells in r²SCAN+rVV10 at one k-point, without spin. A learned potential proposes how the ions follow a strain or a field, and directions in which it slides are pinned. That can leave one cell's modulus a fifth too high. The moduli are Voigt's averages, an upper bound. Neighbours are counted within 1.32 times the cation's usual distance to its three nearest anions, and their means are over the cations. The mean bond length averages each kind of bond's median. The formation energy is from the elements' crystals and molecules, with no correction. The electrons' responses are plain r²SCAN's. The spectrum is of independent electrons on a finer mesh, with the empty bands raised by HSE06's shift. Tauc's line is fitted where α is 30,000 to 200,000 per cm, and no gap is given where it ends well below the cells' lowest transitions. The index is at 633 nm, from ε∞ in a finite field, with that spectrum's dispersion.", "check_against_measurements": {"summary": "Against measurements on dense films and bulk glasses of oxides and oxynitrides, this method's mean error, and its root-mean-square error in a change, were: density 1% low and 5% (45 cases); Young's modulus 18% low and 21% (29 cases); index 1% high and 3% (34 cases); dielectric constant κ 3% low and 37% (76 cases); Tauc gap 13% low and 23% (31 cases, and 1 with no value). Over amorphous materials of all sorts, they were 1% high and 2% for 50 bond lengths, and 1% high and 13% for 53 coordination numbers. No formation energy or thermal conductivity was compared.", "properties": {"density": {"bar": "met", "least_change_taken_as_resolved": "12%"}, "Young's modulus": {"bar": "missed, with an error in a change of 21% (23% among films), against a bar of 11% and 64% for predicting no change", "least_change_taken_as_resolved": "26%"}, "refractive index": {"bar": "missed, with an error in a change of 4.1% among films, against a bar of 3.5% and 19% for predicting no change", "least_change_taken_as_resolved": "7%"}, "dielectric constant κ": {"bar": "missed, with an error in a change of 37% (45% among films), against a bar of 15% and 90% for predicting no change", "least_change_taken_as_resolved": "57%"}, "Tauc gap": {"bar": "missed, with an error in a change of 23%, against a bar of 9% and 39% for predicting no change", "least_change_taken_as_resolved": "26%"}, "mean bond length": {"bar": "missed, with an error in a change of 2.7% among films, against a bar of 2% and 22% for predicting no change", "least_change_taken_as_resolved": "4%"}, "mean coordination number": {"bar": "missed, with an error in a change of 13% (15% among films), against a bar of 10% and 69% for predicting no change", "least_change_taken_as_resolved": "17%"}}}, "atoms_in_the_cell": {"Ge": 7, "Nb": 12, "O": 68, "Si": 12}, "density_g_per_cm3": 3.421, "youngs_modulus_gpa": 55.506, "mean_coordination": 4.516, "mean_bond_length_angstrom": 1.788, "formation_energy_ev_per_atom": -2.636, "bulk_modulus_gpa": 34.263, "shear_modulus_gpa": 22.563, "failures": [], "structure_from_the_learned_potential": {"cubic_cell_side_angstrom": 11.398, "positions_angstrom": {"Ge": [[2.259, 1.174, 3.108], [6.696, 1.799, 9.031], [2.967, 10.854, 0.545], [10.712, 2.371, 3.212], [9.272, 1.29, 10.947], [4.571, 6.726, 10.056], [1.027, 4.046, 7.944]], "Nb": [[2.944, 8.382, 7.987], [7.013, 4.414, 10.637], [7.709, 9.379, 4.56], [2.971, 5.238, 6.126], [3.23, 6.377, 2.979], [5.664, 5.036, 4.4], [8.464, 6.772, 6.002], [1.911, 9.576, 4.719], [0.071, 5.34, 4.519], [10.518, 11.106, 5.968], [4.899, 2.806, 1.8], [7.729, 7.079, 1.938]], "O": [[6.262, 3.238, 3.464], [4.75, 8.212, 10.939], [10.422, 10.181, 7.624], [3.696, 3.554, 0.48], [0.888, 11.322, 9.045], [3.45, 0.333, 10.54], [9.183, 0.42, 1.037], [10.501, 5.106, 0.574], [0.999, 4.531, 6.218], [4.284, 7.553, 2.01], [4.392, 4.871, 2.857], [9.668, 0.179, 9.679], [4.335, 6.426, 4.768], [10.365, 6.464, 5.465], [3.097, 0.953, 8.026], [6.452, 3.721, 0.811], [10.985, 9.351, 10.169], [8.991, 6.252, 7.783], [6.737, 5.917, 3.06], [11.128, 4.912, 8.716], [7.858, 8.406, 6.409], [10.614, 3.765, 4.391], [7.684, 1.606, 7.621], [2.486, 6.956, 6.709], [9.217, 3.759, 7.276], [7.05, 5.578, 5.672], [3.585, 2.267, 3.14], [8.286, 7.549, 4.075], [2.719, 4.525, 7.94], [2.649, 9.462, 6.412], [6.032, 5.854, 9.98], [6.59, 8.529, 1.439], [2.287, 5.598, 1.53], [2.059, 5.359, 4.331], [10.109, 0.681, 3.482], [8.721, 4.522, 9.775], [1.267, 4.019, 11.027], [8.556, 9.989, 2.888], [7.644, 5.989, 0.53], [2.25, 8.045, 3.75], [4.494, 4.164, 5.771], [4.38, 7.258, 8.402], [0.905, 1.828, 3.949], [8.754, 10.726, 5.512], [10.032, 1.497, 6.376], [9.575, 7.432, 1.582], [3.835, 9.912, 8.688], [7.972, 2.645, 5.226], [8.978, 2.964, 2.752], [3.188, 5.796, 10.52], [0.455, 7.355, 0.293], [5.259, 1.278, 1.134], [4.342, 10.097, 1.323], [2.003, 0.559, 1.474], [1.901, 9.514, 0.159], [0.826, 2.36, 8.189], [10.401, 2.612, 10.885], [11.389, 6.139, 2.799], [0.156, 2.992, 1.793], [0.991, 0.314, 6.46], [7.494, 0.927, 3.163], [2.684, 11.031, 3.913], [5.574, 0.49, 8.951], [7.707, 1.927, 10.5], [1.672, 8.097, 9.339], [6.034, 3.383, 9.275], [0.059, 9.803, 4.804], [6.012, 9.607, 4.454]], "Si": [[5.012, 8.659, 1.078], [10.833, 10.6, 9.153], [8.7, 2.377, 6.631], [10.864, 6.518, 1.281], [7.709, 2.469, 3.635], [11.245, 3.674, 0.369], [1.483, 0.913, 7.87], [8.813, 0.141, 2.59], [4.014, 0.09, 9.056], [2.63, 4.707, 0.189], [0.899, 8.578, 10.731], [9.52, 4.862, 8.421]]}}, "structure_relaxed_by_dft": {"cubic_cell_side_angstrom": 11.395, "positions_angstrom": {"Ge": [[2.268, 1.192, 3.118], [6.694, 1.808, 9.038], [2.964, 10.871, 0.547], [10.712, 2.379, 3.215], [9.281, 1.277, 10.944], [4.556, 6.736, 10.046], [1.026, 4.039, 7.959]], "Nb": [[2.943, 8.384, 7.986], [7.017, 4.43, 10.654], [7.709, 9.375, 4.565], [2.977, 5.232, 6.14], [3.222, 6.363, 2.979], [5.667, 5.038, 4.412], [8.475, 6.772, 6.004], [1.889, 9.575, 4.699], [0.086, 5.337, 4.536], [10.508, 11.12, 5.944], [4.905, 2.808, 1.805], [7.722, 7.094, 1.946]], "O": [[6.266, 3.243, 3.459], [4.73, 8.221, 10.93], [10.422, 10.181, 7.597], [3.7, 3.556, 0.488], [0.898, 11.297, 9.025], [3.433, 0.332, 10.52], [9.207, 0.407, 1.04], [10.507, 5.101, 0.58], [1.016, 4.51, 6.226], [4.272, 7.539, 2.0], [4.392, 4.87, 2.851], [9.688, 0.181, 9.667], [4.354, 6.429, 4.766], [10.383, 6.468, 5.487], [3.097, 0.946, 8.001], [6.471, 3.689, 0.82], [10.982, 9.33, 10.145], [8.982, 6.266, 7.791], [6.724, 5.938, 3.06], [11.125, 4.922, 8.716], [7.845, 8.405, 6.407], [10.602, 3.775, 4.395], [7.689, 1.631, 7.629], [2.492, 6.949, 6.695], [9.22, 3.776, 7.264], [7.083, 5.552, 5.654], [3.589, 2.297, 3.166], [8.307, 7.546, 4.076], [2.72, 4.524, 7.953], [2.547, 9.451, 6.429], [6.015, 5.853, 9.998], [6.579, 8.535, 1.436], [2.279, 5.579, 1.53], [2.069, 5.339, 4.34], [10.101, 0.683, 3.5], [8.719, 4.513, 9.775], [1.268, 4.01, 11.011], [8.561, 9.976, 2.89], [7.632, 5.988, 0.541], [2.232, 8.028, 3.761], [4.505, 4.155, 5.764], [4.383, 7.244, 8.381], [0.906, 1.842, 3.961], [8.729, 10.746, 5.514], [10.036, 1.508, 6.376], [9.573, 7.421, 1.588], [3.842, 9.905, 8.672], [7.979, 2.641, 5.214], [8.981, 2.968, 2.736], [3.182, 5.795, 10.513], [0.462, 7.354, 0.305], [5.216, 1.263, 1.138], [4.327, 10.095, 1.33], [2.006, 0.594, 1.474], [1.871, 9.538, 0.188], [0.825, 2.352, 8.202], [10.399, 2.609, 10.88], [0.005, 6.128, 2.809], [0.167, 2.985, 1.791], [0.975, 0.327, 6.441], [7.495, 0.929, 3.144], [2.688, 11.031, 3.904], [5.573, 0.497, 8.947], [7.706, 1.895, 10.509], [1.706, 8.09, 9.367], [6.043, 3.399, 9.284], [0.043, 9.814, 4.763], [6.008, 9.568, 4.412]], "Si": [[4.997, 8.658, 1.077], [10.835, 10.583, 9.131], [8.702, 2.389, 6.626], [10.87, 6.513, 1.293], [7.71, 2.471, 3.624], [11.247, 3.668, 0.367], [1.48, 0.905, 7.858], [8.818, 0.132, 2.591], [4.013, 0.09, 9.04], [2.628, 4.702, 0.182], [0.901, 8.578, 10.74], [9.515, 4.871, 8.421]]}}, "run_times": ["melt and quench on the learned potential PET-MAD-S 1.6 (with VASP's single points, to correct its pressure), 6 runs (96 to 102 atoms): 5,514 to 11,146 s each on 4 vCPUs (AMD EPYC, Intel Xeon).", "r²SCAN+rVV10 relaxation in VASP, 6 runs (96 to 102 atoms): 567 to 1,119 s each on 16 vCPUs (AMD EPYC, Intel Xeon).", "r²SCAN response to a field in VASP, 4 runs (96 to 102 atoms): 1,977 to 4,292 s each on 16 vCPUs (AMD EPYC).", "r²SCAN response to a field in VASP (again, by damped steps, as the Born charges had missed their sum rule), 4 runs (96 to 102 atoms): 2,355 to 4,801 s each on 16 vCPUs (AMD EPYC, Intel Xeon).", "r²SCAN+rVV10 force constants in VASP, 4 runs (96 to 102 atoms): 1,038 to 2,341 s each on 16 vCPUs (AMD EPYC, Intel Xeon).", "r²SCAN+rVV10 elastic constants in VASP, 6 runs (96 to 102 atoms): 1,551 to 2,883 s each on 16 vCPUs (AMD EPYC).", "HSE06 levels in VASP, 4 runs (96 to 102 atoms): 155 to 336 s each on 16 vCPUs (AMD EPYC, Intel Xeon).", "r²SCAN optical spectrum in VASP, 4 runs (96 to 102 atoms): 669 to 897 s each on 16 vCPUs (AMD EPYC, Intel Xeon)."]}